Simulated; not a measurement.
{"material": "amorphous Si₂₃Ge₂₂S₅₅", "family": "infrared chalcogenide glasses", "design": {"base": "S", "second": "Si", "second_percent": 23, "third": "Ge", "third_percent": 22, "fourth": null, "fourth_percent": 0}, "nominal_atomic_percent": {"Ge": 22.0, "S": 55.0, "Si": 23.0}, "method": "One cell of this glass, which learned potentials quenched from the melt and DFT then relaxed. One cell's values scatter about the glass's. The melts were cooled under a load, which was chosen to bring six trial glasses near their measured densities. So fast a quench leaves more disorder than a real glass has, and the composition may really crystallise or unmix. VASP then calculated the cells in r²SCAN+rVV10 at one k-point, without spin. A cell counts as relaxed if no force is over 0.15 eV/Å. A learned potential proposes how the ions follow a strain or a field, and directions in which it slides are pinned. That can leave one cell's modulus a fifth too high. The moduli are Voigt's averages, an upper bound. Neighbours are counted within 0.4 Å of the sum of their covalent radii but not across four-membered rings, and their means are over the atoms. The mean bond length averages each kind of bond's median. The formation energy is from the elements' crystals and molecules, whose runs had their own cutoff and k-meshes, with no correction. The electrons' responses are plain r²SCAN's. The spectrum is of independent electrons on a finer mesh, with the empty bands raised by HSE06's shift. Tauc's line is fitted where α is 100,000 to 400,000 per cm. The index is at 1550 nm, from that spectrum alone. The index leaves out the defects' absorption, below the Tauc gap or under 0.25 eV in r²SCAN. A nearly gapless cell's index can be a fifth from the others'.", "check_against_measurements": {"summary": "Against measurements on chalcogenide films and glasses, this method's mean error, and its root-mean-square error in a change, were: density 3% low and 4% (32 cases, and 1 with no value); Young's modulus 14% low and 20% (32 cases); index 7% high and 11% (18 cases); dielectric constant κ 4% high and 24% (8 cases, and 2 with no value); Tauc gap 22% low and 29% (27 cases). Over amorphous materials of all sorts, they were 1% high and 2% for 50 bond lengths, and 1% high and 13% for 53 coordination numbers. Between like materials the Tauc gap did no better than predicting no change. There were too few cases to judge dielectric constant κ. No formation energy or thermal conductivity was compared.", "properties": {"density": {"bar": "met", "least_change_taken_as_resolved": "10%"}, "Young's modulus": {"bar": "missed, with an error in a change of 20%, against a bar of 13% and 44% for predicting no change", "least_change_taken_as_resolved": "22%"}, "refractive index": {"bar": "missed, with an error in a change of 11%, against a bar of 3.5% and 22% for predicting no change", "least_change_taken_as_resolved": "13%"}, "mean bond length": {"bar": "missed, with an error in a change of 2.7% among films, against a bar of 2% and 22% for predicting no change", "least_change_taken_as_resolved": "4%"}, "mean coordination number": {"bar": "missed, with an error in a change of 13% (15% among films), against a bar of 10% and 69% for predicting no change", "least_change_taken_as_resolved": "17%"}}, "failed": {"Tauc gap, between like materials": "an error in a change of 29%, against a bar of 9% and 24% for predicting no change"}}, "atoms_in_the_cell": {"Ge": 22, "S": 55, "Si": 23}, "density_g_per_cm3": 2.457, "youngs_modulus_gpa": 14.911, "mean_coordination": 2.84, "mean_bond_length_angstrom": 2.241, "formation_energy_ev_per_atom": -0.411, "bulk_modulus_gpa": 10.08, "shear_modulus_gpa": 5.948, "failures": [], "structure_from_the_learned_potential": {"cubic_cell_side_angstrom": 13.98, "positions_angstrom": {"Ge": [[11.593, 8.228, 11.221], [13.406, 13.845, 8.972], [11.801, 5.507, 8.02], [11.079, 0.249, 4.942], [3.357, 7.685, 10.279], [10.049, 1.989, 3.404], [10.613, 1.423, 10.429], [9.919, 4.182, 7.16], [10.172, 4.145, 4.685], [11.796, 8.732, 6.755], [10.571, 5.605, 13.173], [10.401, 11.643, 2.368], [13.186, 2.75, 5.951], [11.924, 0.952, 7.121], [11.057, 7.668, 8.874], [12.99, 6.643, 6.161], [6.588, 5.341, 4.958], [12.129, 5.63, 4.081], [13.209, 4.192, 9.513], [8.666, 2.218, 1.226], [9.985, 1.968, 8.138], [6.624, 7.496, 1.936]], "S": [[12.58, 10.859, 6.91], [8.55, 5.478, 3.825], [3.265, 9.835, 8.764], [1.223, 4.063, 8.439], [2.738, 13.001, 12.063], [6.683, 2.818, 5.02], [4.96, 4.578, 13.339], [5.472, 10.859, 11.483], [8.943, 1.433, 11.944], [6.367, 2.418, 1.75], [1.254, 6.924, 6.304], [4.086, 11.425, 5.8], [4.303, 10.041, 2.483], [13.871, 4.791, 2.966], [11.299, 7.044, 2.494], [9.907, 12.132, 4.865], [5.584, 0.578, 12.156], [9.86, 4.906, 11.048], [12.96, 13.165, 4.142], [6.625, 6.414, 11.006], [6.441, 10.004, 8.069], [0.566, 10.398, 11.871], [5.199, 5.621, 2.694], [1.313, 11.638, 1.228], [7.749, 4.747, 7.701], [9.126, 11.837, 12.206], [9.08, 9.704, 2.387], [0.855, 7.341, 9.774], [8.828, 7.799, 9.073], [7.93, 1.105, 7.826], [1.536, 8.421, 0.742], [3.825, 6.266, 8.562], [11.126, 13.13, 9.77], [4.779, 12.995, 9.104], [4.864, 2.665, 7.731], [11.895, 2.143, 2.069], [5.521, 8.078, 13.891], [1.182, 1.646, 2.851], [2.779, 2.214, 10.637], [12.267, 10.008, 3.499], [2.736, 2.121, 13.895], [8.431, 13.818, 0.996], [9.635, 7.882, 12.479], [1.541, 9.58, 4.132], [13.634, 2.334, 12.444], [3.979, 0.668, 4.776], [3.154, 3.829, 4.889], [12.303, 9.986, 0.222], [12.861, 6.804, 12.517], [11.635, 13.634, 13.275], [7.785, 5.653, 0.508], [1.058, 1.408, 6.357], [9.853, 8.515, 5.58], [4.493, 8.199, 5.607], [1.798, 5.167, 12.352]], "Si": [[6.058, 4.385, 1.188], [3.615, 9.816, 4.486], [13.402, 2.743, 3.465], [2.2, 1.873, 4.68], [11.983, 11.517, 4.998], [11.172, 12.24, 11.728], [0.448, 10.111, 0.016], [4.691, 12.857, 11.254], [1.746, 6.067, 8.166], [1.663, 3.017, 12.263], [4.618, 2.503, 5.612], [8.726, 6.694, 10.859], [6.922, 2.842, 7.224], [3.489, 1.019, 12.258], [5.074, 10.93, 9.412], [6.2, 6.285, 13.089], [4.612, 9.763, 7.014], [0.138, 5.723, 11.122], [12.963, 1.962, 10.404], [2.183, 9.91, 2.127], [10.521, 8.696, 3.561], [9.471, 13.74, 13.173], [12.409, 10.298, 12.079]]}}, "structure_relaxed_by_dft": {"cubic_cell_side_angstrom": 13.939, "positions_angstrom": {"Ge": [[12.062, 7.706, 11.128], [13.402, 13.742, 8.704], [11.728, 5.446, 7.933], [10.971, 0.13, 4.83], [2.877, 7.745, 10.408], [10.053, 1.905, 3.247], [10.697, 1.249, 10.278], [9.937, 4.106, 7.008], [10.195, 4.053, 4.543], [11.955, 8.565, 6.682], [9.883, 4.997, 13.017], [10.39, 11.326, 2.221], [13.171, 2.765, 5.837], [11.892, 0.881, 6.925], [11.173, 7.634, 8.836], [13.07, 6.391, 6.082], [6.609, 5.364, 4.818], [12.204, 5.445, 3.985], [13.064, 4.24, 9.546], [8.824, 2.268, 1.001], [9.992, 1.893, 8.014], [6.098, 7.714, 2.176]], "S": [[12.535, 10.768, 6.779], [8.602, 5.43, 3.688], [3.214, 10.103, 9.025], [1.185, 4.158, 8.652], [2.669, 13.438, 12.147], [6.669, 2.836, 4.837], [5.226, 4.919, 13.042], [5.311, 11.057, 11.791], [9.017, 1.202, 11.751], [6.543, 2.683, 1.458], [1.36, 6.518, 6.103], [4.031, 11.584, 6.066], [4.161, 10.253, 2.752], [13.906, 4.542, 2.846], [11.436, 6.867, 2.393], [9.826, 11.953, 4.699], [5.616, 0.764, 12.503], [9.27, 4.839, 10.676], [12.868, 13.04, 4.019], [6.757, 7.519, 11.242], [6.376, 10.146, 8.348], [0.77, 10.328, 11.99], [5.016, 5.532, 2.626], [1.146, 11.646, 1.356], [7.785, 4.76, 7.47], [9.24, 11.598, 12.136], [9.065, 9.37, 2.326], [0.728, 7.654, 9.362], [8.962, 7.982, 9.007], [7.89, 1.113, 7.687], [1.501, 8.426, 1.082], [3.729, 6.387, 8.728], [11.172, 12.911, 9.623], [4.899, 13.197, 9.374], [4.876, 2.758, 7.561], [11.919, 1.88, 1.93], [5.067, 8.332, 0.157], [1.212, 1.384, 2.797], [3.21, 2.707, 10.729], [12.209, 9.885, 3.362], [2.693, 2.62, 13.91], [8.589, 13.793, 0.878], [10.063, 7.572, 12.383], [1.433, 9.757, 4.406], [0.026, 1.966, 12.092], [4.026, 0.606, 4.723], [3.102, 3.723, 4.7], [12.29, 9.682, 0.12], [12.136, 4.638, 13.211], [11.79, 13.371, 13.069], [7.637, 6.299, 0.741], [1.077, 1.395, 6.322], [9.986, 8.25, 5.535], [4.362, 8.366, 5.893], [1.322, 5.427, 12.231]], "Si": [[6.125, 4.677, 1.033], [3.514, 9.996, 4.769], [13.388, 2.506, 3.358], [2.208, 1.742, 4.609], [11.903, 11.386, 4.875], [11.283, 11.923, 11.57], [0.458, 10.034, 0.15], [4.654, 13.085, 11.503], [1.698, 6.165, 8.18], [1.704, 3.308, 12.113], [4.616, 2.494, 5.454], [8.757, 6.87, 10.789], [6.922, 2.859, 7.044], [3.586, 1.428, 12.402], [5.033, 11.113, 9.693], [6.155, 6.827, 13.15], [4.532, 9.932, 7.307], [13.166, 5.519, 11.609], [13.012, 1.899, 10.152], [2.055, 10.016, 2.385], [10.553, 8.44, 3.489], [9.623, 13.53, 13.026], [12.589, 9.935, 11.945]]}}, "run_times": ["melt and quench on a learned NEP in LAMMPS, and an anneal on PET-MAD-S 1.6, 6 runs (100 atoms): 1,039 to 1,468 s each on 4 vCPUs (AMD EPYC).", "r²SCAN+rVV10 relaxation in VASP, 6 runs (100 atoms): 209 to 1,482 s each on 16 vCPUs (AMD EPYC, Intel Xeon).", "r²SCAN response to a field in VASP, 4 runs (100 atoms): 1,541 to 2,451 s each on 16 vCPUs (AMD EPYC, Intel Xeon).", "r²SCAN+rVV10 elastic constants in VASP, 6 runs (100 atoms): 635 to 1,694 s each on 16 vCPUs (AMD EPYC, Intel Xeon).", "HSE06 levels in VASP, 4 runs (100 atoms): 88 to 168 s each on 16 vCPUs (AMD EPYC, Intel Xeon).", "r²SCAN optical spectrum in VASP, 4 runs (100 atoms): 525 to 818 s each on 16 vCPUs (AMD EPYC).", "r²SCAN+rVV10 force constants in VASP, with no result: 526 s on 16 vCPUs (AMD EPYC).", "r²SCAN+rVV10 force constants in VASP, 2 runs (100 atoms): 424 to 978 s each on 16 vCPUs (AMD EPYC, Intel Xeon)."]}